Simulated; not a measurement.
{"material": "amorphous Ti₉₁Si₉ oxide", "family": "optical oxide films and glasses", "design": {"base": "Ti", "second": "Si", "second_percent": 9, "third": null, "third_percent": 0, "fourth": null, "fourth_percent": 0}, "nominal_atomic_percent": {"O": 66.67, "Si": 3.0, "Ti": 30.33}, "method": "One cell of this glass, which learned potentials quenched from the melt and DFT then relaxed. One cell's values scatter about the glass's. Springs kept the hot anions from pairing. So fast a quench leaves more disorder than a real glass has, and the composition may really crystallise or unmix. VASP then calculated the cells in r²SCAN+rVV10 at one k-point, without spin. A cell counts as relaxed if no force is over 0.15 eV/Å. A learned potential proposes how the ions follow a strain or a field, and directions in which it slides are pinned. That can leave one cell's modulus a fifth too high. The moduli are Voigt's averages, an upper bound. Neighbours are counted within 1.32 times the cation's usual distance to its three nearest anions, and their means are over the cations. The mean bond length averages each kind of bond's median. The formation energy is from the elements' crystals and molecules, whose runs had their own cutoff and k-meshes, with no correction. The electrons' responses are plain r²SCAN's. The spectrum is of independent electrons on a finer mesh, with the empty bands raised by HSE06's shift. Tauc's line is fitted where α is 30,000 to 200,000 per cm, and no gap is given where it ends well below the cells' lowest transitions. The index is at 633 nm, from ε∞ in a finite field, with that spectrum's dispersion.", "check_against_measurements": {"summary": "Against measurements on dense films and bulk glasses of oxides and oxynitrides, this method's mean error, and its root-mean-square error in a change, were: density 1% low and 5% (45 cases); Young's modulus 18% low and 21% (29 cases); index 1% high and 3% (34 cases); dielectric constant κ 3% low and 37% (76 cases); Tauc gap 13% low and 23% (31 cases, and 1 with no value). Over amorphous materials of all sorts, they were 1% high and 2% for 50 bond lengths, and 1% high and 13% for 53 coordination numbers. No formation energy or thermal conductivity was compared.", "properties": {"density": {"bar": "met", "least_change_taken_as_resolved": "12%"}, "Young's modulus": {"bar": "missed, with an error in a change of 21% (23% among films), against a bar of 11% and 64% for predicting no change", "least_change_taken_as_resolved": "26%"}, "refractive index": {"bar": "missed, with an error in a change of 4.1% among films, against a bar of 3.5% and 19% for predicting no change", "least_change_taken_as_resolved": "7%"}, "dielectric constant κ": {"bar": "missed, with an error in a change of 37% (45% among films), against a bar of 15% and 90% for predicting no change", "least_change_taken_as_resolved": "57%"}, "Tauc gap": {"bar": "missed, with an error in a change of 23%, against a bar of 9% and 39% for predicting no change", "least_change_taken_as_resolved": "26%"}, "mean bond length": {"bar": "missed, with an error in a change of 2.7% among films, against a bar of 2% and 22% for predicting no change", "least_change_taken_as_resolved": "4%"}, "mean coordination number": {"bar": "missed, with an error in a change of 13% (15% among films), against a bar of 10% and 69% for predicting no change", "least_change_taken_as_resolved": "17%"}}}, "atoms_in_the_cell": {"O": 66, "Si": 3, "Ti": 30}, "density_g_per_cm3": 3.725, "youngs_modulus_gpa": 116.154, "mean_coordination": 5.515, "mean_bond_length_angstrom": 1.923, "formation_energy_ev_per_atom": -3.251, "bulk_modulus_gpa": 79.422, "shear_modulus_gpa": 46.23, "failures": [], "structure_from_the_learned_potential": {"cubic_cell_side_angstrom": 10.46, "positions_angstrom": {"O": [[4.932, 5.786, 7.137], [2.736, 8.624, 0.124], [6.569, 1.475, 7.285], [8.15, 6.446, 10.295], [9.756, 8.242, 8.614], [1.05, 3.538, 6.04], [9.694, 3.655, 7.724], [3.0, 1.42, 6.844], [9.302, 1.677, 4.957], [2.179, 4.074, 8.353], [4.289, 6.85, 1.611], [7.162, 0.163, 4.487], [3.016, 1.484, 9.513], [1.717, 3.048, 3.746], [0.119, 5.431, 9.692], [1.69, 9.631, 8.357], [9.89, 4.538, 4.474], [3.699, 1.801, 4.448], [6.55, 7.973, 3.09], [6.22, 5.702, 5.096], [9.349, 9.907, 3.603], [9.754, 5.332, 1.751], [6.806, 0.576, 2.223], [0.51, 8.651, 6.051], [0.847, 6.437, 3.702], [5.061, 0.145, 5.827], [0.557, 1.455, 9.634], [8.718, 7.168, 4.996], [0.226, 8.797, 0.617], [6.326, 8.49, 5.584], [0.525, 1.089, 6.712], [5.769, 7.474, 9.876], [7.6, 5.478, 3.0], [8.962, 7.801, 2.608], [6.088, 5.439, 1.123], [4.184, 5.324, 9.741], [8.636, 9.486, 6.164], [8.293, 3.548, 0.163], [0.547, 3.342, 0.738], [4.761, 10.272, 0.8], [3.334, 8.474, 6.198], [1.336, 0.351, 4.441], [7.844, 4.106, 5.908], [6.925, 4.332, 8.386], [7.988, 9.136, 0.329], [8.379, 1.486, 9.158], [4.856, 2.886, 8.187], [1.941, 7.002, 8.414], [9.303, 0.931, 1.52], [4.917, 1.965, 2.362], [7.896, 2.918, 3.1], [2.159, 0.653, 1.576], [4.297, 7.052, 4.108], [2.312, 8.449, 2.763], [7.761, 6.899, 7.601], [2.472, 5.906, 5.856], [6.86, 9.344, 8.209], [1.76, 5.888, 1.187], [3.962, 3.766, 6.051], [5.12, 4.409, 3.523], [6.022, 2.01, 10.395], [4.425, 9.822, 3.434], [6.017, 2.452, 4.954], [3.094, 3.328, 1.307], [0.09, 6.235, 6.81], [2.938, 5.049, 3.602]], "Si": [[0.517, 4.974, 0.73], [5.011, 6.311, 0.22], [5.654, 1.082, 1.165]], "Ti": [[2.562, 6.732, 2.607], [1.887, 7.488, 6.663], [2.041, 2.048, 0.432], [6.857, 2.532, 8.875], [5.449, 0.857, 3.893], [6.845, 10.115, 6.656], [10.35, 10.371, 5.43], [3.533, 3.239, 3.003], [6.889, 3.935, 4.246], [7.978, 5.146, 0.968], [9.386, 7.763, 6.973], [5.822, 6.377, 2.951], [9.569, 3.274, 5.909], [1.325, 4.753, 4.621], [7.478, 8.013, 9.457], [1.281, 8.339, 9.556], [9.43, 2.069, 0.003], [7.911, 8.659, 4.231], [4.61, 8.752, 4.972], [4.79, 2.022, 6.47], [1.771, 0.938, 8.253], [9.325, 9.336, 1.513], [4.306, 5.381, 5.244], [8.375, 1.178, 3.257], [3.202, 9.632, 1.567], [6.844, 5.472, 6.999], [1.967, 1.826, 5.257], [3.932, 4.46, 8.151], [9.456, 6.261, 3.503], [0.554, 4.874, 8.03]]}}, "structure_relaxed_by_dft": {"cubic_cell_side_angstrom": 10.472, "positions_angstrom": {"O": [[4.92, 5.789, 7.142], [2.76, 8.605, 0.131], [6.578, 1.471, 7.264], [8.171, 6.46, 10.313], [9.73, 8.255, 8.631], [1.053, 3.497, 6.029], [9.719, 3.686, 7.738], [2.996, 1.423, 6.836], [9.311, 1.669, 4.979], [2.178, 4.091, 8.342], [4.294, 6.869, 1.624], [7.167, 0.161, 4.482], [3.024, 1.515, 9.511], [1.714, 3.045, 3.734], [0.138, 5.49, 9.717], [1.692, 9.657, 8.403], [9.893, 4.554, 4.521], [3.704, 1.789, 4.428], [6.553, 7.978, 3.103], [6.212, 5.693, 5.105], [9.35, 9.918, 3.607], [9.782, 5.346, 1.768], [6.823, 0.59, 2.221], [0.499, 8.658, 6.066], [0.852, 6.438, 3.715], [5.06, 0.138, 5.818], [0.569, 1.462, 9.646], [8.715, 7.172, 5.004], [0.239, 8.823, 0.62], [6.323, 8.487, 5.596], [0.513, 1.059, 6.737], [5.783, 7.489, 9.889], [7.611, 5.471, 3.014], [8.979, 7.807, 2.612], [6.102, 5.469, 1.132], [4.198, 5.324, 9.761], [8.635, 9.488, 6.153], [8.33, 3.566, 0.227], [0.564, 3.367, 0.7], [4.784, 10.268, 0.781], [3.318, 8.488, 6.191], [1.318, 0.345, 4.44], [7.837, 4.1, 5.925], [6.931, 4.332, 8.397], [8.004, 9.158, 0.337], [8.407, 1.538, 9.145], [4.853, 2.889, 8.163], [1.954, 7.018, 8.418], [9.322, 0.943, 1.523], [4.921, 1.953, 2.342], [7.916, 2.921, 3.121], [2.191, 0.645, 1.571], [4.277, 7.049, 4.114], [2.319, 8.474, 2.78], [7.756, 6.898, 7.609], [2.452, 5.902, 5.868], [6.895, 9.349, 8.21], [1.785, 5.905, 1.209], [3.944, 3.76, 6.023], [5.129, 4.423, 3.509], [6.048, 2.004, 10.386], [4.452, 9.82, 3.423], [6.011, 2.45, 4.946], [3.084, 3.344, 1.316], [0.077, 6.257, 6.83], [2.937, 5.045, 3.624]], "Si": [[0.538, 5.001, 0.738], [5.014, 6.329, 0.225], [5.671, 1.075, 1.144]], "Ti": [[2.566, 6.747, 2.651], [1.878, 7.493, 6.671], [2.058, 2.046, 0.433], [6.854, 2.522, 8.839], [5.458, 0.855, 3.868], [6.846, 10.114, 6.653], [10.348, 10.373, 5.454], [3.545, 3.242, 3.007], [6.895, 3.935, 4.255], [7.993, 5.165, 0.997], [9.376, 7.773, 6.987], [5.817, 6.378, 2.95], [9.563, 3.273, 5.932], [1.327, 4.736, 4.643], [7.504, 8.018, 9.476], [1.3, 8.345, 9.586], [9.448, 2.093, 0.01], [7.918, 8.662, 4.226], [4.611, 8.769, 4.982], [4.784, 2.02, 6.45], [1.764, 0.951, 8.26], [9.342, 9.351, 1.521], [4.295, 5.379, 5.247], [8.389, 1.176, 3.263], [3.23, 9.626, 1.573], [6.831, 5.478, 7.005], [1.968, 1.816, 5.241], [3.939, 4.469, 8.167], [9.477, 6.259, 3.517], [0.557, 4.915, 8.059]]}}, "run_times": ["melt and quench on the learned potential PET-MAD-S 1.6 (with VASP's single points, to correct its pressure), 6 runs (99 atoms): 3,518 to 5,826 s each on 4 vCPUs (AMD EPYC, Intel Xeon).", "r²SCAN+rVV10 relaxation in VASP, 6 runs (99 atoms): 695 to 7,401 s each on 16 vCPUs (AMD EPYC, Intel Xeon).", "r²SCAN response to a field in VASP, 4 runs (99 atoms): 951 to 2,224 s each on 16 vCPUs (AMD EPYC, Intel Xeon).", "r²SCAN+rVV10 force constants in VASP, 4 runs (99 atoms): 1,464 to 2,707 s each on 16 vCPUs (AMD EPYC, Intel Xeon).", "r²SCAN+rVV10 elastic constants in VASP, 5 runs (99 atoms): 1,475 to 3,162 s each on 16 vCPUs (AMD EPYC, Intel Xeon).", "HSE06 levels in VASP, 4 runs (99 atoms): 191 to 323 s each on 16 vCPUs (AMD EPYC).", "r²SCAN optical spectrum in VASP, 4 runs (99 atoms): 635 to 1,106 s each on 16 vCPUs (AMD EPYC, Intel Xeon).", "r²SCAN+rVV10 elastic constants in VASP, with no result: 1,509 s on 16 vCPUs (AMD EPYC)."]}